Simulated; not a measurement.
{"material": "amorphous Si₇₄B₂₆ oxide", "family": "silicate glasses and oxynitrides", "design": {"base": "Si", "second": "B", "second_percent": 26, "third": null, "third_percent": 0, "fourth": null, "fourth_percent": 0, "nitrogen": 0}, "nominal_atomic_percent": {"B": 9.06, "O": 65.16, "Si": 25.78}, "method": "One cell of this glass, which learned potentials quenched from the melt and DFT then relaxed. One cell's values scatter about the glass's. Springs kept the hot anions from pairing. So fast a quench leaves more disorder than a real glass has, and the composition may really crystallise or unmix. VASP then calculated the cells in r²SCAN+rVV10 at one k-point, without spin. A cell counts as relaxed if no force is over 0.15 eV/Å. A learned potential proposes how the ions follow a strain or a field, and directions in which it slides are pinned. That can leave one cell's modulus a fifth too high. The moduli are Voigt's averages, an upper bound. Neighbours are counted within 1.32 times the cation's usual distance to its three nearest anions, and their means are over the cations. The mean bond length averages each kind of bond's median. The formation energy is from the elements' crystals and molecules, whose runs had their own cutoff and k-meshes, with no correction. The electrons' responses are plain r²SCAN's. The spectrum is of independent electrons on a finer mesh, with the empty bands raised by HSE06's shift. Tauc's line is fitted where α is 30,000 to 200,000 per cm, and no gap is given where it ends well below the cells' lowest transitions. The index is at 633 nm, from ε∞ in a finite field, with that spectrum's dispersion.", "check_against_measurements": {"summary": "Against measurements on dense films and bulk glasses of oxides and oxynitrides, this method's mean error, and its root-mean-square error in a change, were: density 1% low and 5% (45 cases); Young's modulus 18% low and 21% (29 cases); index 1% high and 3% (34 cases); dielectric constant κ 3% low and 37% (76 cases); Tauc gap 13% low and 23% (31 cases, and 1 with no value). Over amorphous materials of all sorts, they were 1% high and 2% for 50 bond lengths, and 1% high and 13% for 53 coordination numbers. No formation energy or thermal conductivity was compared.", "properties": {"density": {"bar": "met", "least_change_taken_as_resolved": "12%"}, "Young's modulus": {"bar": "missed, with an error in a change of 21% (23% among films), against a bar of 11% and 64% for predicting no change", "least_change_taken_as_resolved": "26%"}, "refractive index": {"bar": "missed, with an error in a change of 4.1% among films, against a bar of 3.5% and 19% for predicting no change", "least_change_taken_as_resolved": "7%"}, "dielectric constant κ": {"bar": "missed, with an error in a change of 37% (45% among films), against a bar of 15% and 90% for predicting no change", "least_change_taken_as_resolved": "57%"}, "Tauc gap": {"bar": "missed, with an error in a change of 23%, against a bar of 9% and 39% for predicting no change", "least_change_taken_as_resolved": "26%"}, "mean bond length": {"bar": "missed, with an error in a change of 2.7% among films, against a bar of 2% and 22% for predicting no change", "least_change_taken_as_resolved": "4%"}, "mean coordination number": {"bar": "missed, with an error in a change of 13% (15% among films), against a bar of 10% and 69% for predicting no change", "least_change_taken_as_resolved": "17%"}}}, "atoms_in_the_cell": {"B": 8, "O": 64, "Si": 26}, "density_g_per_cm3": 2.275, "youngs_modulus_gpa": 74.797, "mean_coordination": 3.794, "mean_bond_length_angstrom": 1.571, "formation_energy_ev_per_atom": -2.851, "static_dielectric_constant": 3.998, "refractive_index": 1.488, "tauc_gap_ev": 7.733, "bulk_modulus_gpa": 51.136, "shear_modulus_gpa": 29.771, "electronic_dielectric_constant": 2.191, "hse06_gap_between_levels_at_gamma_ev": 6.483, "failures": [], "structure_from_the_learned_potential": {"cubic_cell_side_angstrom": 11.04, "positions_angstrom": {"B": [[6.811, 3.202, 9.49], [7.056, 9.158, 7.963], [2.678, 2.736, 8.086], [10.315, 2.098, 0.584], [1.966, 4.896, 3.493], [6.654, 8.883, 4.46], [4.046, 4.891, 7.347], [10.518, 5.672, 3.138]], "O": [[10.491, 7.524, 6.937], [2.977, 3.41, 9.236], [7.728, 5.049, 3.882], [8.832, 5.496, 6.788], [3.239, 1.519, 7.91], [4.762, 0.444, 3.773], [9.784, 4.551, 2.433], [3.048, 5.09, 2.71], [2.681, 8.011, 7.422], [4.376, 2.86, 2.31], [4.187, 0.42, 1.284], [10.868, 1.174, 5.712], [9.307, 1.307, 1.032], [8.043, 5.178, 0.508], [7.513, 7.801, 4.566], [1.456, 10.353, 1.346], [4.933, 0.541, 9.907], [1.539, 10.218, 6.317], [5.501, 8.834, 3.723], [3.91, 7.954, 9.867], [10.007, 9.699, 5.638], [8.104, 8.545, 7.316], [1.796, 3.183, 7.137], [5.609, 9.436, 0.199], [10.388, 7.957, 10.014], [10.521, 5.597, 8.751], [0.574, 10.524, 3.845], [5.676, 3.807, 10.195], [10.222, 9.82, 8.169], [4.37, 5.394, 8.586], [6.721, 10.442, 7.655], [5.633, 5.134, 1.842], [9.713, 6.66, 3.577], [9.21, 2.825, 4.417], [3.617, 10.171, 8.166], [3.607, 4.661, 0.272], [1.535, 9.135, 9.392], [6.906, 10.05, 5.109], [1.999, 4.1, 4.594], [5.75, 1.328, 6.133], [7.712, 4.189, 8.841], [0.578, 1.734, 0.602], [1.67, 6.62, 9.635], [7.68, 2.893, 2.192], [6.287, 2.33, 8.441], [10.037, 3.358, 0.109], [2.409, 1.159, 2.984], [4.583, 3.728, 6.823], [7.566, 2.468, 10.483], [2.328, 0.526, 10.143], [0.799, 5.608, 3.2], [6.053, 6.869, 10.92], [0.376, 5.227, 6.243], [10.841, 10.642, 10.468], [4.028, 9.65, 5.682], [9.484, 3.013, 7.071], [7.078, 3.623, 6.3], [3.009, 5.435, 6.642], [6.726, 0.616, 1.032], [7.434, 7.006, 2.138], [10.694, 5.832, 0.324], [6.35, 8.446, 8.875], [2.986, 9.606, 3.298], [8.312, 0.903, 6.052]], "Si": [[7.761, 1.847, 0.87], [3.989, 1.316, 2.613], [5.47, 8.197, 10.202], [10.323, 5.949, 7.175], [1.104, 0.283, 0.109], [9.568, 4.748, 0.689], [1.833, 10.667, 2.868], [4.185, 4.403, 1.767], [5.878, 2.733, 6.957], [6.893, 0.176, 6.235], [5.403, 11.036, 0.316], [8.466, 3.718, 3.324], [9.471, 1.985, 5.828], [3.548, 0.448, 9.082], [6.738, 6.019, 1.045], [2.922, 9.532, 6.852], [9.642, 8.889, 6.981], [0.078, 6.506, 9.942], [8.046, 6.641, 3.582], [1.791, 4.47, 6.167], [10.984, 9.377, 9.509], [2.528, 7.889, 9.051], [4.208, 4.31, 9.837], [0.253, 10.671, 5.418], [8.248, 4.08, 7.343], [4.343, 9.927, 4.116]]}}, "structure_relaxed_by_dft": {"cubic_cell_side_angstrom": 11.035, "positions_angstrom": {"B": [[6.807, 3.199, 9.489], [7.043, 9.156, 7.96], [2.669, 2.735, 8.091], [10.326, 2.1, 0.582], [1.975, 4.893, 3.498], [6.654, 8.876, 4.455], [4.039, 4.906, 7.357], [10.519, 5.666, 3.136]], "O": [[10.488, 7.525, 6.941], [2.97, 3.41, 9.242], [7.724, 5.051, 3.886], [8.825, 5.495, 6.77], [3.256, 1.527, 7.909], [4.766, 0.438, 3.765], [9.772, 4.55, 2.431], [3.073, 5.096, 2.736], [2.684, 7.998, 7.415], [4.382, 2.861, 2.312], [4.19, 0.426, 1.277], [10.859, 1.162, 5.721], [9.314, 1.308, 1.029], [8.039, 5.17, 0.501], [7.514, 7.795, 4.573], [1.463, 10.343, 1.334], [4.945, 0.532, 9.896], [1.536, 10.199, 6.303], [5.504, 8.825, 3.707], [3.9, 7.953, 9.868], [9.996, 9.687, 5.622], [8.096, 8.548, 7.315], [1.788, 3.186, 7.144], [5.603, 9.425, 0.206], [10.374, 7.961, 10.002], [10.503, 5.596, 8.75], [0.568, 10.522, 3.831], [5.661, 3.793, 10.187], [10.211, 9.826, 8.157], [4.348, 5.41, 8.603], [6.708, 10.442, 7.649], [5.645, 5.133, 1.847], [9.718, 6.651, 3.587], [9.224, 2.836, 4.424], [3.612, 10.166, 8.152], [3.605, 4.669, 0.288], [1.528, 9.13, 9.374], [6.893, 10.044, 5.112], [1.996, 4.088, 4.598], [5.732, 1.33, 6.125], [7.698, 4.2, 8.835], [0.598, 1.737, 0.603], [1.661, 6.615, 9.631], [7.682, 2.88, 2.205], [6.294, 2.318, 8.434], [10.044, 3.362, 0.113], [2.412, 1.154, 2.978], [4.584, 3.738, 6.853], [7.57, 2.478, 10.486], [2.336, 0.521, 10.128], [0.801, 5.577, 3.185], [6.049, 6.863, 10.915], [0.372, 5.227, 6.241], [10.84, 10.649, 10.455], [4.034, 9.639, 5.674], [9.474, 3.012, 7.077], [7.068, 3.62, 6.295], [3.002, 5.435, 6.64], [6.734, 0.61, 1.024], [7.452, 7.005, 2.133], [10.682, 5.843, 0.334], [6.335, 8.446, 8.872], [2.984, 9.596, 3.294], [8.296, 0.914, 6.042]], "Si": [[7.765, 1.846, 0.875], [3.991, 1.318, 2.61], [5.462, 8.189, 10.2], [10.314, 5.949, 7.171], [1.113, 0.285, 0.102], [9.566, 4.748, 0.691], [1.832, 10.657, 2.86], [4.192, 4.409, 1.78], [5.867, 2.729, 6.955], [6.881, 0.18, 6.228], [5.408, 11.027, 0.315], [8.463, 3.717, 3.332], [9.469, 1.984, 5.83], [3.56, 0.445, 9.072], [6.742, 6.02, 1.045], [2.921, 9.519, 6.838], [9.631, 8.888, 6.971], [0.068, 6.506, 9.941], [8.05, 6.642, 3.586], [1.786, 4.466, 6.165], [10.973, 9.381, 9.496], [2.523, 7.88, 9.046], [4.194, 4.315, 9.846], [0.248, 10.658, 5.406], [8.238, 4.083, 7.337], [4.345, 9.916, 4.106]]}}, "run_times": ["melt and quench on the learned potential PET-MAD-S 1.6 (with VASP's single points, to correct its pressure) (103 atoms): 7,369 s on 4 vCPUs (AMD EPYC).", "r²SCAN+rVV10 relaxation in VASP, 6 runs (98 to 103 atoms): 194 to 592 s each on 16 vCPUs (AMD EPYC, Intel Xeon).", "r²SCAN response to a field in VASP, 4 runs (98 to 103 atoms): 655 to 1,531 s each on 16 vCPUs (AMD EPYC, Intel Xeon).", "r²SCAN response to a field in VASP (again, by damped steps, as the Born charges had missed their sum rule), 2 runs (98 to 103 atoms): 1,503 to 2,003 s each on 16 vCPUs (AMD EPYC, Intel Xeon).", "r²SCAN+rVV10 force constants in VASP, 4 runs (98 to 103 atoms): 421 to 739 s each on 16 vCPUs (AMD EPYC, Intel Xeon).", "r²SCAN+rVV10 elastic constants in VASP, 6 runs (98 to 103 atoms): 562 to 1,104 s each on 16 vCPUs (AMD EPYC, Intel Xeon).", "HSE06 levels in VASP, 4 runs (98 to 103 atoms): 85 to 225 s each on 16 vCPUs (AMD EPYC).", "r²SCAN optical spectrum in VASP, 4 runs (98 to 103 atoms): 430 to 717 s each on 16 vCPUs (AMD EPYC, Intel Xeon).", "melt and quench on the learned potential PET-MAD-S 1.6, 5 runs (98 to 103 atoms): 2,999 to 7,199 s each on 4 vCPUs (AMD EPYC, Intel Xeon)."]}